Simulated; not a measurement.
{"formula": "TlVO3", "space_group": "Pbcm", "property": "lattice thermal conductivity", "of": {"temperature_K": 300}, "method": {"name": "the phonons' Boltzmann equation by relaxation times, with three-phonon and isotope scattering, and wave-like tunnelling between branches, on forces from r²SCAN", "program": "The DFT code and phono3py 4.13, with our own scripts for the force constants", "known_error": "In our tests near 300 K, some in PBEsol, crystals that were too anharmonic for this method or had imaginary modes came out at 0.3 to 4 times the measured value."}, "notes": ["The crystal is taken as perfectly ordered, and any mixing of its elements on one kind of site, as in a solid solution, would usually lower the conductivity, and greatly if their masses differ widely.", "Wavevectors q are in the reciprocal axes of the conventional cell.", "The vibrations are calculated without spin–orbit coupling, which can shift them with such heavy atoms.", "The remaining notes are on the crystal's structure and ground state.", "In our tests on thirteen oxides of pentavalent V, the gap in r²SCAN was from 13% narrower than the measured one to 30% wider, and more often wider."], "caution": "Some of these results are doubtful; see the notes after them.", "structure": {"cell": {"a": 5.226, "b": 11.092, "c": 5.749}, "sites": [["Tl", "4d", 0.0662, 0.0968, 0.25], ["V", "4d", 0.4658, 0.8342, 0.25], ["O", "4c", 0.4255, 0.25, 0], ["O", "4d", 0.1507, 0.8445, 0.25], ["O", "4d", 0.4116, 0.4697, 0.25]], "relaxed_in": "r²SCAN", "starting_structure": "a calculated one from the Materials Project"}, "values": {"conductivity_W_per_m_K": null}, "ground_state": {"method": "r²SCAN", "program": "dft", "energy_above_hull_meV_per_atom": 2, "magnetic_order": "none"}, "notes_on_the_results": {"notes": ["The conductivity isn't settled, since the fitted force constants give imaginary phonons, among them a long sound wave of 5i cm⁻¹ at q = (1/7, 0, 0) (in the Brillouin zone of Pbcm), moving the atoms mostly along c, with 71% of its kinetic energy on Tl, 14% on V and 14% on O, which may be the fit's error or a real instability.", "With the imaginary modes simply left out, phono3py gives 0.93 W/(m K) at 300 K, as a mean over directions, with principal values from 0.40 to 1.7. That is by relaxation times and tunnelling, and without four-phonon scattering. It may be far off, and counts as no value. In our test in DFT, five real crystals with modes of up to 110i cm⁻¹ came out at 0.3 to 1.9 times their measured conductivities.", "In its harmonic spectrum, by frozen waves, a mode at Γ or on the zone's boundary is too soft, beside the calculation's noise, to be sure of its frequency or that it's real."]}, "run_times": {"this_property": ["Drawing of randomly displaced supercells: 2 s on 4 vCPUs (AMD EPYC).", "r²SCAN single point, 28 runs: from 15 s (60 atoms, 2 k-points) to 25 s (60 atoms, 4 k-points) on 4 vCPUs (AMD EPYC), summing to 9.8 min.", "r²SCAN single point, 46 runs: from 10 s (100 atoms, 2 k-points) to 26 s (100 atoms, 6 k-points) on 16 vCPUs, summing to 12 min.", "r²SCAN DFPT permittivity and Born charges with their ground state (20 atoms, 24 k-points, further k-points of its own for the field's response): 21 s on 16 vCPUs (AMD EPYC).", "phono3py, harmonic phonons, after a fit of force constants to given forces (20 atoms, 315 q-points): 1.9 min on 16 vCPUs (AMD EPYC).", "phono3py, phonon Boltzmann transport by relaxation times with three-phonon scattering, after a fit of force constants to given forces (20 atoms, 315 q-points): 1.9 min on 16 vCPUs (AMD EPYC).", "Together these used 5.0 vCPU-hours."]}}